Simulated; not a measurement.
{"formula": "AgPS", "space_group": "Pnma", "property": "electronic permittivity and Born charges", "method": {"name": "HSE06 perturbation theory, with the ions held, on the structure from r²SCAN", "program": "dft", "known_error": "In our tests of HSE06 on 19 crystals without moments, the electronic permittivity was typically 2% from the measured one, and at worst 35% too low."}, "notes": ["The structure's stability wasn't tested in HSE06.", "The remaining notes are on the crystal's structure and ground state.", "r²SCAN puts Cu's and Ag's filled d levels too high, so such a compound's gap is typically 0.6 to 1.1 eV too narrow, and can close."], "caution": "Some of these results are doubtful; see the notes after them.", "structure": {"cell": {"a": 11.992, "b": 3.541, "c": 5.878}, "sites": [["Ag", "4c", 0.1468, 0.25, 0.0913], ["P", "4c", 0.0013, 0.25, 0.3739], ["S", "4c", 0.3428, 0.25, 0.2666]], "relaxed_in": "r²SCAN", "starting_structure": "a calculated one from the Alexandria database"}, "values": {"electronic_permittivity": null, "refractive_index": null, "principal_refractive_indices": null, "birefringence": null, "reflectance_below_the_gap": null, "electronic_polarisability_Å3_per_formula_unit": null, "electronic_permittivity_tensor": null, "born_charges_e": null}, "ground_state": {"method": "r²SCAN", "program": "dft", "energy_above_hull_meV_per_atom": 35, "magnetic_order": "none"}, "notes_on_the_results": {"notes": ["The numbers that follow are only as calculated, and are too unsure to count as results. The response to a field didn't converge with the k-points of our usual mesh, and no finer one was run.", "Electronic permittivity ε∞, with the ions held: 7.53 along a, 6.99 along b and 7.27 along c, with a mean of 7.26. Well below the gap and above the vibrations, the mean gives a refractive index of 2.695, and the birefringence is 0.100.", "Born charges in e, as means over directions: Ag +0.95 (principal values +0.56, +0.99 and +1.29), P +0.60 (principal values +0.09, +0.25 and +1.47), S −1.55 (principal values −2.45, −1.11 and −1.08).", "Where the gap without exact exchange is narrow or closed, as it is here, HSE06's electronic permittivity can be far off."]}, "run_times": {"this_property": ["HSE06 single point (12 atoms, 30 k-points): 15 s on 16 vCPUs (AMD EPYC).", "HSE06 DFPT permittivity and Born charges with their ground state (12 atoms, 30 k-points): 16 min on 16 vCPUs (AMD EPYC).", "Together these used 4.3 vCPU-hours."]}}